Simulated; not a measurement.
{"material": "amorphous Sn₁₅Te₇₈Se₇", "nominal_atomic_percent": {"Se": 7.0, "Sn": 15.0, "Te": 78.0}, "how_its_cells_were_made": "A learned potential (a NEP) cooled 6 melts of about 100 atoms (starting temperature 1200 K) at 0.7 K/ps, under 0.3 GPa, and another, PET-MAD, annealed them. VASP, in r²SCAN+rVV10 without spin, then relaxed each glass's atoms and volume at 0 K. The melts were cooled under a load, which was chosen to bring six trial glasses near their measured densities. So fast a quench leaves more disorder than a real glass has, and the composition may really crystallise or unmix.", "cell": "Number 2 of 6. One cell's values scatter about the glass's.", "atoms_in_the_cell": {"Se": 7, "Sn": 15, "Te": 78}, "structure": {"method": "A learned potential's quench, last relaxed in r²SCAN+rVV10 by our DFT code.", "cubic_cell_side_angstrom": 15.179, "positions_angstrom": {"Se": [[1.74, 3.0, 4.47], [12.57, 3.9, 12.26], [0.6, 5.96, 12.58], [12.72, 9.01, 6.68], [13.21, 6.93, 9.82], [0.43, 12.87, 10.74], [2.04, 0.34, 8.05]], "Sn": [[14.52, 4.7, 3.52], [4.15, 1.25, 9.39], [3.97, 13.04, 13.64], [6.79, 1.27, 12.46], [11.12, 6.06, 11.38], [0.25, 2.75, 6.7], [1.59, 7.18, 6.71], [14.86, 8.1, 11.43], [13.91, 10.21, 4.53], [14.6, 4.44, 10.6], [10.31, 10.06, 7.41], [4.0, 1.81, 4.0], [0.18, 0.1, 9.86], [14.21, 10.77, 8.13], [13.67, 5.4, 14.37]], "Te": [[9.23, 9.19, 11.28], [1.42, 13.62, 5.08], [1.3, 9.95, 6.36], [9.44, 3.64, 3.4], [1.8, 9.61, 10.37], [0.61, 1.65, 12.16], [7.52, 14.84, 4.04], [14.43, 5.59, 6.39], [5.76, 9.0, 6.84], [10.96, 9.61, 3.31], [2.36, 5.57, 0.89], [12.03, 13.21, 11.47], [14.07, 8.01, 1.3], [4.68, 10.89, 1.22], [7.1, 10.27, 2.51], [5.12, 5.54, 13.5], [10.84, 12.83, 6.29], [1.98, 10.98, 14.37], [9.58, 1.86, 12.55], [12.63, 13.35, 1.43], [7.56, 2.27, 1.27], [9.43, 5.2, 14.49], [7.25, 4.65, 4.82], [8.02, 11.45, 9.1], [2.47, 6.87, 9.35], [6.17, 3.7, 11.06], [9.11, 2.15, 7.59], [5.41, 3.95, 2.75], [5.75, 0.83, 5.99], [4.46, 7.53, 0.3], [6.0, 10.96, 12.98], [8.29, 6.49, 1.55], [14.34, 13.59, 14.4], [13.54, 9.72, 13.23], [5.29, 10.5, 9.35], [14.9, 2.64, 0.74], [12.23, 6.51, 2.75], [11.7, 7.66, 13.86], [7.49, 13.08, 6.9], [10.93, 14.69, 9.46], [13.18, 0.9, 8.32], [8.57, 13.16, 0.15], [8.87, 3.58, 10.09], [4.25, 14.53, 2.6], [3.47, 6.04, 4.94], [9.29, 7.34, 8.7], [7.49, 6.88, 12.74], [1.96, 14.56, 0.97], [1.18, 7.2, 2.8], [7.52, 8.7, 15.13], [2.24, 4.05, 8.6], [12.98, 2.24, 4.55], [2.46, 2.22, 0.32], [3.17, 8.77, 13.16], [13.79, 12.89, 5.94], [6.24, 14.72, 10.28], [10.83, 11.56, 0.16], [6.57, 6.86, 8.6], [3.88, 12.45, 7.98], [12.96, 0.37, 13.02], [8.9, 9.01, 5.05], [1.16, 12.14, 2.79], [11.39, 3.58, 0.81], [5.32, 11.8, 5.49], [14.52, 0.7, 2.8], [10.06, 1.05, 0.16], [4.7, 3.35, 7.51], [11.26, 3.87, 7.35], [3.22, 10.18, 3.54], [9.98, 6.06, 6.13], [9.96, 0.96, 4.52], [8.05, 12.81, 12.64], [5.37, 7.97, 3.98], [2.99, 13.35, 10.83], [10.3, 12.41, 3.59], [5.75, 0.55, 14.99], [3.41, 2.28, 11.9], [11.49, 10.38, 10.18]]}}, "density": {"method": "The volume that VASP's r²SCAN+rVV10 gave after the learned potential's quench.", "known_error": "It was about 4% under the measured density in 32 chalcogenide glasses and films.", "g_per_cm3": 5.83}, "thermal_conductivity": {"method": "Calculated by the harmonic theory of Allen and Feldman, in r²SCAN+rVV10 without spin, by our plane-wave PAW DFT code. That relaxed the cell's atoms again at its volume, to 0.003 eV/Å, and found its force constants by perturbation theory, at 300 eV and Γ. They were interpolated to 4×4×4 wavevectors. The long-ranged forces of the Born charges are left out in this cell, where the filled and empty levels at that k-point, which may be a defect's, lie within 0.5 eV, and the levels there are smeared by 0.05 eV. A mode's diffusivity sums its couplings to the others by the heat flux, and we gave that sum's delta function a Gaussian's standard deviation of 0.26 meV, which is four spacings of the lower half of the modes. The modes have Bose–Einstein statistics, and the structure is frozen at every temperature. Anharmonicity, the long free paths of sound waves, any electrons' heat and a film's interfaces are left out.", "known_error": "It usually reads low, and it failed its check on changes. For about 35 chalcogenide glasses and films at room temperature, it gave a median of about 0.75 of the measured value, and 0.6 to 1.15 for eight in ten. Most bulk selenides read about 0.7, as did Ge₂Sb₂Te₅, the best-measured film, while one laboratory's films and two Te-rich glasses mostly read high. It followed the changes among bulk Ge–Ga–Se glasses, but among like tellurides it did worse than assuming none. Other temperatures are unchecked, and many such glasses soften or crystallise below 600 K.", "cautions": ["Some of these results are doubtful; see the notes after them."], "at_300_k_w_per_m_k": 0.132, "along_x_y_and_z_at_300_k_w_per_m_k": [0.144, 0.129, 0.124], "by_temperature_w_per_m_k": {"100 K": 0.124, "150 K": 0.129, "200 K": 0.131, "250 K": 0.132, "300 K": 0.132, "400 K": 0.133, "500 K": 0.133, "600 K": 0.133}, "notes_on_the_results": {"cautions": ["In this cell, some interpolated modes away from Γ are imaginary, and are left out."]}}, "run_times": ["r²SCAN+rVV10 relaxation, perturbation theory and Allen–Feldman sums in our DFT code (100 atoms): 3,242 s on 16 vCPUs (AMD EPYC)."]}